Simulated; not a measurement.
{"formula": "BiSc2O2", "space_group": "I4/mmm", "property": "Bader charges", "method": {"name": "r²SCAN, with Bader's analysis of the density", "program": "our DFT code", "known_error": "In our tests on over 100 crystals, our DFT code's and VASP's mean charges of an element differed by 0.01 e in the median, and by about 0.3 e at most, in perchlorates, where our DFT code's match a calculation with all the electrons."}, "notes": ["A Bader charge is not an oxidation state: in a salt it's usually smaller, and in an alloy it also counts how the atoms share the space.", "Our own script averages the atoms' charges, and gives any maximum of the density on a bond between two like atoms of a non-metal or metalloid to those atoms.", "Electrons between the atoms, as in an electride, count as an atom's unless the density has a maximum there.", "The values leave out spin–orbit coupling."], "structure": {"cell": {"a": 3.658, "c": 12.793}, "sites": [["Bi", "2a", 0, 0, 0], ["Sc", "4e", 0, 0, 0.3267], ["O", "4d", 0, 0.5, 0.25]], "relaxed_in": "r²SCAN", "starting_structure": "a calculated one, made by putting other elements into a structure from the Materials Project or the Crystallography Open Database and relaxing it with the learned potential PET-OMat"}, "values": {"mean_charges_e": {"Bi": -1.15, "Sc": 1.95, "O": -1.37}, "mean_basin_volumes_Å3": {"Bi": 40.7, "Sc": 10.2, "O": 12.3}}, "ground_state": {"method": "r²SCAN", "program": "our DFT code", "energy_above_hull_meV_per_atom": 22, "magnetic_order": "none"}, "run_times": {"this_property": ["Our DFT code, r²SCAN single point with Bader charges (5 atoms, 1,125 k-points): 10 s on 4 vCPUs (AMD EPYC)."]}}